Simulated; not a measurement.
{"formula": "ZnCr2Se2S2", "space_group": "F-43m", "property": "phonon spectrum", "method": {"name": "harmonic phonons by finite displacements in r²SCAN", "program": "The DFT code for the forces and phonopy 4.13 for the interpolation, with our own scripts for the force constants and sums", "known_error": "In our tests of r²SCAN on magnetic insulators, mostly with a U, the highest optical frequency at Γ, without any longitudinal shift, was typically 1% from the measured one and at worst 35% (17 crystals), and the entropy, which lacks the spins' part, up to 22% too low (4)."}, "notes": ["The force constants are from frozen waves at 4 distinct wavevectors, on a superlattice that is at least 14 Å across.", "Its magnetic state has less symmetry than its space group, as has any distortion that comes with it, which can split modes, and where it makes two kinds of one named point, the softer is listed.", "The LO–TO splitting is from Born charges and ε∞ found by perturbation theory with PBEsol+U, on the crystal as relaxed in PBEsol+U, with a U of 2.8 eV on Cr, so the longitudinal modes and the highest frequency are less sure than the rest.", "The sums over the modes are given whether or not the crystal survives to each temperature, and leave out anharmonicity, thermal expansion and the spins' part.", "An instability between the calculated wavevectors could be missed, as could a weak one to a uniform strain.", "The Debye temperature is that of a Debye spectrum with the same mean frequency, and can lie far from the usual one, which rests on the sound waves.", "The dispersion's lines are in the reciprocal axes of the conventional cell, and run from Γ up to the wave that doubles the primitive cell. A point with * is interpolated, which is least sure for the lowest branches, and can make a real mode imaginary. At ζ = 0 the longitudinal modes have their shift for that direction. The moments make some equivalent directions unlike. Each line is only one of those, and its indices don't say which.", "The remaining notes are on the crystal's structure and ground state.", "r²SCAN can choose the wrong magnetic order, or give one to a crystal that really has none."], "caution": "The crystal's structure or ground state is in some doubt; see the notes after the results.", "values": {"has_imaginary_modes": false, "highest_frequency_cm-1": 369, "optical_frequencies_at_gamma_cm-1": [101, 101, 110, 111, 111, 112, 120, 120, 120, 157, 159, 191, 191, 192, 205, 209, 213, 213, 214, 229, 229, 233, 233, 263, 263, 270, 281, 282, 284, 284, 285, 287, 309, 309, 320, 349, 349, 353, 361], "frequencies_at_zone_boundary_cm-1": {"L": [62, 63, 85, 86, 103, 104, 108, 116, 120, 136, 138, 140, 155, 155, 164, 190, 190, 201, 209, 211, 214, 215, 222, 237, 242, 250, 255, 257, 263, 276, 276, 277, 280, 290, 292, 306, 314, 335, 336, 337, 348, 369], "X": [74, 81, 91, 92, 110, 112, 115, 121, 131, 134, 136, 140, 147, 149, 180, 183, 183, 187, 188, 215, 216, 216, 225, 237, 247, 250, 255, 257, 264, 273, 277, 283, 286, 289, 290, 310, 314, 326, 338, 343, 344, 353]}, "dispersion_cm-1": {"(ζ, 0, 0)": {"ζ = 0": [0, 0, 0, 101, 102, 110, 111, 111, 112, 120, 120, 120, 157, 159, 191, 191, 192, 205, 209, 213, 214, 214, 229, 232, 233, 233, 263, 263, 270, 281, 282, 284, 284, 285, 287, 309, 320, 324, 349, 352, 353, 361], "ζ = 1/2*": [46, 50, 80, 101, 103, 109, 111, 114, 115, 120, 125, 127, 155, 158, 189, 191, 192, 197, 204, 211, 212, 213, 227, 232, 239, 245, 256, 263, 264, 277, 278, 284, 286, 287, 288, 310, 318, 327, 344, 344, 349, 361], "ζ = 1": [74, 81, 91, 92, 110, 112, 115, 121, 131, 134, 136, 140, 147, 149, 180, 183, 183, 187, 188, 215, 216, 216, 225, 237, 247, 250, 255, 257, 264, 273, 277, 283, 286, 289, 290, 310, 314, 326, 338, 343, 344, 353]}, "(ζ, ζ, 0)": {"ζ = 0": [0, 0, 0, 101, 102, 110, 111, 111, 112, 120, 120, 120, 157, 159, 191, 191, 192, 205, 209, 213, 214, 214, 229, 232, 233, 233, 263, 263, 270, 281, 282, 284, 284, 285, 287, 309, 320, 324, 349, 352, 353, 361], "ζ = 1/2*": [56, 66, 90, 100, 101, 107, 114, 115, 117, 122, 126, 141, 152, 158, 177, 192, 193, 197, 198, 207, 214, 216, 227, 237, 240, 247, 254, 259, 264, 274, 277, 279, 281, 289, 293, 305, 319, 329, 336, 343, 345, 364], "ζ = 1": [75, 75, 92, 92, 106, 112, 112, 121, 128, 134, 134, 139, 149, 150, 183, 183, 189, 189, 189, 210, 216, 216, 237, 237, 241, 250, 250, 257, 264, 274, 274, 286, 287, 287, 287, 309, 309, 333, 336, 336, 342, 356]}, "(ζ, ζ, ζ)": {"ζ = 0": [0, 0, 0, 101, 102, 111, 111, 111, 112, 120, 120, 120, 157, 159, 191, 191, 192, 205, 209, 213, 213, 214, 229, 231, 233, 234, 263, 263, 270, 281, 282, 284, 284, 285, 287, 309, 315, 329, 349, 350, 356, 361], "ζ = 1/4*": [37, 38, 77, 99, 101, 106, 108, 108, 115, 122, 127, 127, 157, 158, 191, 191, 195, 196, 207, 211, 214, 215, 227, 232, 235, 242, 259, 261, 265, 278, 279, 281, 285, 288, 290, 308, 314, 333, 343, 344, 350, 366], "ζ = 1/2": [62, 63, 85, 86, 103, 104, 108, 116, 120, 136, 138, 140, 155, 155, 164, 190, 190, 201, 209, 211, 214, 215, 222, 237, 242, 250, 255, 257, 263, 276, 276, 277, 280, 290, 292, 306, 314, 335, 336, 337, 348, 369]}}, "density_of_states": {"bin_width_cm-1": 20, "percent_of_modes": [0, 0, 1, 3, 5, 12, 7, 5, 2, 9, 9, 6, 8, 9, 9, 5, 5, 5, 2]}, "mean_frequency_cm-1": 212, "mean_frequency_by_element_cm-1": {"Zn": 149, "Cr": 230, "Se": 172, "S": 268}, "debye_temperature_of_the_mean_frequency_K": 408, "widest_gap_cm-1": 12, "branch_groups": [{"branches": 35, "range_cm-1": [0, 293], "kinetic_energy_percent": {"Se": 34, "Cr": 28, "S": 21, "Zn": 17}}, {"branches": 7, "range_cm-1": [305, 369], "kinetic_energy_percent": {"S": 65, "Cr": 33}}], "zero_point_energy_meV_per_atom": 39.5, "vibrational_free_energy_meV_per_atom": {"50 K": 39, "100 K": 37, "200 K": 22, "298 K": -2, "600 K": -118, "1000 K": -331}, "vibrational_entropy_J_per_K_mol_atoms": {"50 K": 2.0, "100 K": 7.8, "200 K": 19.4, "298 K": 28.0, "600 K": 44.5, "1000 K": 57.1}, "isochoric_heat_capacity_J_per_K_mol_atoms": {"50 K": 4.6, "100 K": 12.6, "200 K": 20.3, "298 K": 22.6, "600 K": 24.3, "1000 K": 24.7}, "isochoric_specific_heat_at_298_K_J_per_g_K": 0.405, "mean_on_site_force_constant_N_per_m": {"Zn": 100, "Cr": 181, "Se": 157, "S": 146}, "rms_displacement_along_one_axis_at_298_K_Å": {"Zn": 0.092, "Cr": 0.077, "Se": 0.079, "S": 0.08}, "rms_displacement_along_one_axis_at_0_K_Å": {"Zn": 0.045, "Cr": 0.042, "Se": 0.039, "S": 0.048}}, "structure": {"cell": {"a": 10.255}, "sites": [["Zn", "4a", 0, 0, 0], ["Zn", "4c", 0.25, 0.25, 0.25], ["Cr", "16e", 0.6199, 0.6199, 0.6199], ["Se", "16e", 0.8652, 0.8652, 0.8652], ["S", "16e", 0.3839, 0.3839, 0.3839]], "relaxed_in": "r²SCAN", "starting_structure": "a calculated one from the Materials Project"}, "ground_state": {"method": "r²SCAN", "program": "dft", "energy_above_hull_meV_per_atom": 11, "magnetic_order": "antiferromagnetic"}, "notes_on_the_results": {"notes": ["The optical frequencies at Γ are without the shift of the longitudinal modes, which takes none above the highest.", "The zone's boundary is listed only where a wave doubles the cell. The softest mode there has 50% of its kinetic energy on Se, 27% on Cr, 12% on S and 12% on Zn, and moves the atoms mostly across the wavevector.", "The forces are those of its calculated antiferromagnetic order at 0 K.", "The remaining notes are on the crystal's structure and ground state.", "In its magnetic order, a distortion strains the crystal by up to 0.3% and shifts atoms by up to 0.01 Å, which is averaged out in the structure that is given.", "Without a U, the gap in r²SCAN of a compound with moments on an open d shell can be several times too narrow."]}, "run_times": {"this_property": ["r²SCAN single point, 60 runs (spin-polarised): from 27 s (28 atoms, 64 k-points) to 1.7 min (56 atoms, 32 k-points) on 16 vCPUs, summing to 67 min.", "PBEsol+U single point, 2 runs (28 atoms, spin-polarised): 34 s (36 k-points) and 50 s (72 k-points) on 4 vCPUs (AMD EPYC).", "PBEsol+U single point (28 atoms, 128 k-points, spin-polarised): 26 s on 16 vCPUs (AMD EPYC).", "PBEsol+U relaxation (28 atoms, 36 k-points, spin-polarised, 5 steps): 25 s on 16 vCPUs (AMD EPYC).", "PBEsol+U single point with band energies, 3 runs (28 atoms, 72 k-points, spin-polarised): from 22 s (bands at 10 k-points) to 47 s (bands at 45 k-points) on 16 vCPUs (AMD EPYC), summing to 99 s.", "PBEsol+U DFPT permittivity and Born charges with their ground state (28 atoms, 75 k-points, further k-points of its own for the field's response, spin-polarised): 66 s on 16 vCPUs (AMD EPYC).", "phonopy, phonon spectrum and thermal properties from given force constants (14 atoms): 3 s on 4 vCPUs (AMD EPYC).", "phonopy, phonon density of states from given force constants (14 atoms): 2 s on 4 vCPUs (AMD EPYC).", "phonopy, phonon dispersion from given force constants (14 atoms): 1 s on 4 vCPUs (AMD EPYC).", "Together these used 19 vCPU-hours."]}}